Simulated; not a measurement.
{"formula": "Ni15RhZn4", "space_group": "P4/mmm", "property": "relaxed structure and formation energy", "method": {"name": "r²SCAN", "program": "dft", "known_error": "On magnetic metals in our tests, it missed measured formation enthalpies by 0.08 eV per atom and volumes by 2% on average. Its competing phases and elements may have used any of our builds. Put on one zero, their energies agreed within 0.13 meV per atom in nine of ten, but about one magnetic run in fifty ended in another state."}, "notes": ["A learned potential took the relaxation's first steps, and DFT finished it. No distortion of lower symmetry was looked for, except any that an order of spins or orbitals brings, so the crystal may be unstable against one.", "The hull is built from a list of measured and predicted phases of these elements, in the same method. Most of those were relaxed by a learned potential and then loosely by DFT, which in a few left the potential's cell as it was.", "In our tests the cohesive energies of 22 transition metals missed by 0.4 eV per atom on average, and a compound carries its elements' errors in proportion.", "The states at the Fermi level are averaged over about 0.1 eV.", "A label such as Ni1 counts that element's sites, in the structure's order.", "The formation energy is relative to ferromagnetic fcc Ni, fcc Rh and hcp Zn.", "Our list of phases has no other structure of this formula, so none was compared.", "The calculation leaves out spin–orbit coupling, which is strong on Rh, and can change or remove the moments, and with them the order and any gap.", "r²SCAN can give a metal moments that are too large, or that the real one lacks, and can choose the wrong order."], "structure": {"cell": {"a": 3.553, "c": 17.589}, "sites": [["Ni", "1a", 0, 0, 0], ["Ni", "2e", 0, 0.5, 0.5], ["Ni", "2g", 0, 0, 0.2012], ["Ni", "2g", 0, 0, 0.4005], ["Ni", "4i", 0, 0.5, 0.1016], ["Ni", "4i", 0, 0.5, 0.3011], ["Rh", "1c", 0.5, 0.5, 0], ["Zn", "2h", 0.5, 0.5, 0.2027], ["Zn", "2h", 0.5, 0.5, 0.4007]], "relaxed_in": "r²SCAN", "before_relaxation": {"source": "a calculated one from the Alexandria database", "space_group": "P4/mmm", "cell": {"a": 3.594, "c": 17.846}, "sites": [["Ni", "1a", 0, 0, 0], ["Ni", "2e", 0, 0.5, 0.5], ["Ni", "2g", 0, 0, 0.2007], ["Ni", "2g", 0, 0, 0.4003], ["Ni", "4i", 0, 0.5, 0.1012], ["Ni", "4i", 0, 0.5, 0.3007], ["Rh", "1c", 0.5, 0.5, 0], ["Zn", "2h", 0.5, 0.5, 0.2022], ["Zn", "2h", 0.5, 0.5, 0.4004]]}}, "values": {"formation_energy_eV_per_atom": -0.088, "energy_above_hull_meV_per_atom": 37, "cohesive_energy_eV_per_atom": 4.14, "band_gap_eV": 0.0, "states_at_fermi_level_per_eV_per_atom": 0.69, "unenhanced_sommerfeld_coefficient_mJ_per_K2_per_mol_of_atoms": 1.63, "density_g_per_cm3": 9.31, "volume_Å3_per_atom": 11.1, "magnetic_order": "ferromagnetic", "kind_of_order_is_decided_in_this_method": true, "net_moment_μB_per_formula_unit": 8.49, "dimensions_of_bonding": 3, "is_polar": false, "nearest_neighbours_Å": {"Ni–Zn": 2.48, "Ni–Ni": 2.49, "Ni–Rh": 2.51}, "neighbours": {"Ni1": "4 Rh at 2.51 Å and 8 Ni at 2.52 Å [cuboctahedron]", "Ni2, Ni3 and Ni4": "4 Zn at 2.49 to 2.51 Å and 8 Ni at 2.49 to 2.51 Å [cuboctahedron]", "Ni5": "8 Ni (2 at 2.49, 4 at 2.51 and 2 at 2.52 Å), 2 Zn at 2.51 Å and 2 Rh at 2.52 Å [cuboctahedron]", "Ni6": "4 Zn (2 at 2.48 and 2 at 2.49 Å) and 8 Ni (2 at 2.49, 2 at 2.50 and 4 at 2.51 Å) [cuboctahedron]", "Rh": "12 Ni (4 at 2.51 and 8 at 2.52 Å) [cuboctahedron]", "Zn1 and Zn2": "12 Ni at 2.48 to 2.51 Å [cuboctahedron]"}, "shortest_distances_of_other_pairs_Å": {"Zn–Zn": 3.48, "Rh–Rh": 3.55, "Rh–Zn": 3.57}, "lowest_mixture_of_other_formulas": [{"formula": "Ni", "share_of_atoms": 0.6}, {"formula": "Ni2RhZn3", "space_group": "Cmmm", "share_of_atoms": 0.3, "formation_energy_eV_per_atom": -0.332, "structure_is_from": "Alexandria"}, {"formula": "NiZn", "space_group": "P4/mmm", "share_of_atoms": 0.1, "formation_energy_eV_per_atom": -0.254, "structure_is_from": "the Materials Project"}], "energy_above_that_mixture_meV_per_atom": 37}, "run_times": {"relaxation_and_ground_state": ["The learned potential PET-OMat, first guess at the structure, which DFT may not use (20 atoms): 15 s on 4 vCPUs (AMD EPYC).", "r²SCAN single point, 30 runs (20 atoms): from 31 s (50 k-points, spin-polarised) to 2.3 min (144 k-points, spin-polarised, light settings) on 4 vCPUs (Intel Xeon), summing to 33 min.", "r²SCAN single point, 23 runs (spin-polarised): from 39 s to 3.0 min (both of those: 40 atoms, 72 k-points, light settings) on 16 vCPUs, summing to 31 min.", "r²SCAN relaxation, 3 runs (20 atoms, spin-polarised): from 41 s (256 k-points, 6 steps) to 1.8 min (1,014 k-points, 4 steps) on 16 vCPUs (Intel Xeon), summing to 4.2 min.", "r²SCAN single point with band energies (20 atoms, 1,014 k-points, bands at 130 k-points, spin-polarised): 1.9 min on 16 vCPUs (Intel Xeon).", "Together these used 12 vCPU-hours."]}}